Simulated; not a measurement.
{"formula": "Zn2SnO4", "space_group": "Cmmm", "property": "point defect", "of": {"defect": "Al on Zn's site"}, "method": {"name": "HSE06 supercell at one k-point, with the atoms held where r²SCAN left them after a search in PBEsol, and corrected for its size", "program": "VASP 6.6.1, with our DFT code for the band gap and the permittivities, and pydefect 0.10.1 for the correction"}, "notes": ["Charges from +1 to −1 were calculated, in a supercell of 63 atoms whose images lie 9.5 Å apart. There, at one mean-value k-point, away from Γ, VASP relaxed ten defect structures with PBEsol, and then, with r²SCAN, the best at each charge that the defect held. A relaxation stops, often at its first step in the second functional, once it is predicted to gain under 4 meV more in the first or 8 meV in the second, and that gain is counted. One that runs out of steps may have up to 50 meV left. The size correction (after Kumagai and Oba) uses a static permittivity of 9 to 41 by axis.", "Only the nearest neighbours are listed, so longer bonds may be left out.", "The remaining notes are on the crystal's structure and ground state.", "The gap of an oxide of Zn, Cd, In or tetravalent Sn in r²SCAN is often half the real one."], "caution": "Some of these results are doubtful; see the notes after them.", "values": {"host_band_gap_eV": 2.48, "stable_charges": [1, 0], "transition_levels": [{"charges": "+1/0", "above_valence_band_eV": 2.47, "below_conduction_band_eV": 0.01, "kind": "shallow donor"}]}, "structure": {"cell": {"a": 5.701, "b": 8.912, "c": 3.222}, "sites": [["Zn", "4i", 0, 0.163, 0], ["Sn", "2c", 0.5, 0, 0.5], ["O", "4g", 0.2533, 0, 0], ["O", "4j", 0, 0.2759, 0.5]], "relaxed_in": "r²SCAN", "starting_structure": "a guess, made by putting other elements into another crystal's structure, and relaxing or resizing it with learned potentials"}, "ground_state": {"method": "r²SCAN", "program": "our DFT code", "energy_above_hull_meV_per_atom": 51, "magnetic_order": "none"}, "notes_on_the_results": {"notes": ["VASP then ran HSE06 on two of the defect's structures and on the perfect cell, with the atoms held. Those are the states that were stable in r²SCAN or might become so, and the hybrid hasn't tested any other charge. The valence-band top is the perfect cell's highest level, moved by r²SCAN's step from its k-point to the true top, and the gap of 2.5 eV is HSE06's by our DFT code. These values leave out spin–orbit coupling, which hardly changes the ground state's gap.", "As the Fermi level rises through the gap, the defect's charge goes from +1 to 0. (+1/0) is shallow: no deeper state of its electron was found, and a hydrogen-like model with a calculated band mass of 0.21 free-electron masses binds it by roughly 0.012 eV. No negative state was found to be stable in the gap.", "Counting from the valence-band top, the study from r²SCAN's energies, in the same gap, has (+1/0) shallow, about 0.012 eV from the conduction-band bottom by a hydrogen-like model.", "At a charge of +1, it has 4 O at 1.76 to 1.84 Å, where Zn had 4 O at 1.90 to 2.05 Å.", "In HSE06 some of the charge is in a band at a charge of 0, so that state is left out.", "At a charge of −1 the extra electrons spread widely from each of the search's usual starting structures that settled in PBEsol, whose conduction band lies too low. So four distorted starting structures were relaxed again at a k-point where that band lies 1.27 eV higher. None gave a settled structure with those electrons localised in the gap. A DX centre isn't ruled out.", "These further numbers aren't settled. A state at a charge of 0 isn't counted, since some of the charge is in a band. If it is counted, then by HSE06's own states, at +1 and 0, (+1/0) lies 0.62 eV inside the conduction band. The energy of so spread an electron depends on the cell. At its one k-point, the perfect crystal's lowest empty level lies 0.96 eV above the conduction-band bottom, and the electron gains up to 0.18 eV by exchange with itself.", "A shallow level's depth isn't the hybrid's own, since the model takes its mass and permittivity from the study in r²SCAN. HSE06 often makes so wide a gap too narrow, by a few tenths of an eV or, in the widest, by over 2 eV, so levels may lie further from one edge or both than is given, and one just inside the true gap may be missed.", "The remaining notes are on the crystal's structure and ground state.", "Another structure of this formula, one from the Materials Project in space group Imma, lies 32 meV per atom below the crystal."], "on_the_method": {"known_error": "Twenty donors' levels were 0.13 eV from measured ones on average, but the eight deeper than 0.1 eV were 0.3 off and the worst 1.2."}}, "run_times": {"this_property": ["Our DFT code, r²SCAN single point (7 atoms, 120 k-points): 4 s on 4 vCPUs (AMD EPYC).", "Our DFT code, HSE06 single point with band energies (7 atoms, 225 k-points, bands at 3 k-points): 39 s on 16 vCPUs (AMD EPYC).", "Our DFT code, r²SCAN single point with band energies (7 atoms, 250 k-points, bands at 4 k-points): 6 s on 4 vCPUs (AMD EPYC).", "Our DFT code, r²SCAN DFPT Γ-point phonons, permittivity and Born charges with their ground state (7 atoms, 288 k-points, further k-points of its own for the field's response): 37 s on 16 vCPUs (AMD EPYC).", "pydefect, finite-size charge corrections, 10 runs: 2 to 3 s each on 4 vCPUs (AMD EPYC), summing to 25 s.", "Its runs, timed or not, include those on the perfect crystal, and the semilocal search for the defect's structures."]}}